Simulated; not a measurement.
{"material": "amorphous Si₀.₉Al₀.₁O₀.₄₃N₁.₀₁ on 4H-SiC", "family": "amorphous insulators on GaN and silicon carbide", "design": {"channel": "4H-SiC", "host": "Si", "guest": "Al", "share": 0.1, "nitrogen": 0.7}, "what": "one periodic stack of amorphous Si₀.₉Al₀.₁O₀.₄₃N₁.₀₁ and 4H-SiC(0001), with two interfaces", "formula": "Al5C120H24N57O24Si165", "method": "Quenched from the melt with the learned potential PET-MAD, and partly relaxed in r²SCAN with the channel's inner planes held. The barriers use this stack's line-up, HSE06 edges for the channel, and dielectric-dependent PBE0 edges for the vibrating glass. The channel is two mirrored halves, whose backs are capped with hydrogen and face each other across a gap.", "check_against_measurements": {"summary": "Barriers for holes were compared with 18 photoemission values from three groups, mostly of simple oxides on GaN. A change of insulator within one group's values was 0.63 eV off, against 1.03 eV for predicting no change, but among the metal oxides alone it was hardly better than predicting no change. Barriers for electrons failed the same check (1.6 eV off, no better than no change), and oxynitrides, the interface's own dipole and the other properties are unchecked.", "properties": {"barrier for holes": {"bar": "missed, with an error in a change of 0.63 eV, where 0.5 was allowed and predicting no change gives 1.03", "least_change_taken_as_resolved": "0.65 eV"}}, "failed": {"barrier for electrons": "an error in a change of 1.63 eV, against a bar of 0.50 and 1.60 for predicting no change"}}, "known_limit": "Against 12 measured cases on GaN and SiC, ten of this method's conduction edges were within about 0.8 eV, as often high as low. MgO's was about 3 eV too low, and that of an oxide of Al and Ti 1.5 eV too high. So a change in the barrier for electrons between insulators was no better than predicting none.", "caveats": ["By our own rule, a cell is partly crystallised if its cations' strongest Bragg peak is over half a perfect crystal's. Glassy ones have 0.15 to 0.4 of it, and some lie between.", "The hybrid's gaps of these glasses can miss those of real films by about 2 eV either way. Silica's is 9.9 eV against a measured 8.9 (Afanas'ev and Stesmans, 2000), and MgO's barriers on GaN are 2.3 eV for holes and 0.1 for electrons, against a measured 1.2 and 2.8 (Supardan and colleagues, 2019)."], "quench_ps": 13.8, "partly_crystallised": false, "strongest_bragg_peak_of_the_cations": 0.175, "barriers_ev": {"electrons": 1.684, "holes": 0.707}, "r2scan_gap_at_one_k_point_ev": 1.955, "largest_force_left_ev_angstrom": 0.05, "structure_from_learned_potential": {"lattice_angstrom": [[9.228, 5.328, 0.0], [-9.228, 5.328, 0.0], [0.0, 0.0, 44.382]], "sites_fractional": [["Si", 0.9969, 0.5041, 0.6176], ["Si", 0.1598, 0.8327, 0.6189], ["Si", 0.9925, 0.0004, 0.6168], ["Si", 0.1614, 0.3401, 0.6198], ["Si", 0.3382, 0.6663, 0.6197], ["Si", 0.3224, 0.164, 0.6146], ["Si", 0.5038, 0.503, 0.6179], ["Si", 0.6665, 0.8421, 0.6171], ["Si", 0.4959, 0.0055, 0.6156], ["Si", 0.6613, 0.3329, 0.6177], ["Si", 0.8311, 0.6662, 0.6195], ["Si", 0.8329, 0.171, 0.6165], ["C", 0.1686, 0.6695, 0.6054], ["C", 0.3252, 0.998, 0.6025], ["C", 0.1596, 0.1702, 0.604], ["C", 0.3334, 0.4992, 0.6046], ["C", 0.4963, 0.8359, 0.6039], ["C", 0.4944, 0.3317, 0.6031], ["C", 0.6673, 0.6716, 0.6043], ["C", 0.8315, 0.0039, 0.6022], ["C", 0.6654, 0.1696, 0.603], ["C", 0.8285, 0.5003, 0.6035], ["C", 0.9954, 0.8331, 0.6038], ["C", 0.9984, 0.3385, 0.6031], ["Si", 0.1675, 0.6675, 0.5616], ["Si", 0.3312, 0.9987, 0.5602], ["Si", 0.1653, 0.1679, 0.5607], ["Si", 0.3331, 0.4995, 0.5613], ["Si", 0.4989, 0.8332, 0.5609], ["Si", 0.4991, 0.3332, 0.5605], ["Si", 0.6674, 0.6677, 0.5612], ["Si", 0.8331, 0.0004, 0.5602], ["Si", 0.667, 0.1677, 0.5605], ["Si", 0.8323, 0.4998, 0.5609], ["Si", 0.9987, 0.8326, 0.561], ["Si", 0.0, 0.3345, 0.5607], ["C", 0.1667, 0.5, 0.5467], ["C", 0.3333, 0.8333, 0.5467], ["C", 0.1667, 1.0, 0.5467], ["C", 0.3333, 0.3333, 0.5467], ["C", 0.5, 0.6667, 0.5467], ["C", 0.5, 0.1667, 0.5467], ["C", 0.6667, 0.5, 0.5467], ["C", 0.8333, 0.8333, 0.5467], ["C", 0.6667, 1.0, 0.5467], ["C", 0.8333, 0.3333, 0.5467], ["C", 0.0, 0.6667, 0.5467], ["C", 0.0, 0.1667, 0.5467], ["Si", 0.1667, 0.5, 0.504], ["Si", 0.3333, 0.8333, 0.504], ["Si", 0.1667, 1.0, 0.504], ["Si", 0.3333, 0.3333, 0.504], ["Si", 0.5, 0.6667, 0.504], ["Si", 0.5, 0.1667, 0.504], ["Si", 0.6667, 0.5, 0.504], ["Si", 0.8333, 0.8333, 0.504], ["Si", 0.6667, 1.0, 0.504], ["Si", 0.8333, 0.3333, 0.504], ["Si", 0.0, 0.6667, 0.504], ["Si", 0.0, 0.1667, 0.504], ["C", 0.1667, 0.6667, 0.4898], ["C", 0.3333, 0.0, 0.4898], ["C", 0.1667, 0.1667, 0.4898], ["C", 0.3333, 0.5, 0.4898], ["C", 0.5, 0.8333, 0.4898], ["C", 0.5, 0.3333, 0.4898], ["C", 0.6667, 0.6667, 0.4898], ["C", 0.8333, 0.0, 0.4898], ["C", 0.6667, 0.1667, 0.4898], ["C", 0.8333, 0.5, 0.4898], ["C", 0.0, 0.8333, 0.4898], ["C", 0.0, 0.3333, 0.4898], ["Si", 0.1667, 0.6667, 0.4473], ["Si", 0.3333, 0.0, 0.4473], ["Si", 0.1667, 0.1667, 0.4473], ["Si", 0.3333, 0.5, 0.4473], ["Si", 0.5, 0.8333, 0.4473], ["Si", 0.5, 0.3333, 0.4473], ["Si", 0.6667, 0.6667, 0.4473], ["Si", 0.8333, 0.0, 0.4473], ["Si", 0.6667, 0.1667, 0.4473], ["Si", 0.8333, 0.5, 0.4473], ["Si", 0.0, 0.8333, 0.4473], ["Si", 0.0, 0.3333, 0.4473], ["C", 1.0, 0.5, 0.4332], ["C", 0.1667, 0.8333, 0.4332], ["C", 0.0, 0.0, 0.4332], ["C", 0.1667, 0.3333, 0.4332], ["C", 0.3333, 0.6667, 0.4332], ["C", 0.3333, 0.1667, 0.4332], ["C", 0.5, 0.5, 0.4332], ["C", 0.6667, 0.8333, 0.4332], ["C", 0.5, 1.0, 0.4332], ["C", 0.6667, 0.3333, 0.4332], ["C", 0.8333, 0.6667, 0.4332], ["C", 0.8333, 0.1667, 0.4332], ["Si", 1.0, 0.5, 0.3905], ["Si", 0.1667, 0.8333, 0.3905], ["Si", 0.0, 0.0, 0.3905], ["Si", 0.1667, 0.3333, 0.3905], ["Si", 0.3333, 0.6667, 0.3905], ["Si", 0.3333, 0.1667, 0.3905], ["Si", 0.5, 0.5, 0.3905], ["Si", 0.6667, 0.8333, 0.3905], ["Si", 0.5, 1.0, 0.3905], ["Si", 0.6667, 0.3333, 0.3905], ["Si", 0.8333, 0.6667, 0.3905], ["Si", 0.8333, 0.1667, 0.3905], ["C", 0.1667, 0.6667, 0.3763], ["C", 0.3333, 0.0, 0.3763], ["C", 0.1667, 0.1667, 0.3763], ["C", 0.3333, 0.5, 0.3763], ["C", 0.5, 0.8333, 0.3763], ["C", 0.5, 0.3333, 0.3763], ["C", 0.6667, 0.6667, 0.3763], ["C", 0.8333, 0.0, 0.3763], ["C", 0.6667, 0.1667, 0.3763], ["C", 0.8333, 0.5, 0.3763], ["C", 0.0, 0.8333, 0.3763], ["C", 0.0, 0.3333, 0.3763], ["H", 0.1667, 0.6667, 0.3522], ["H", 0.3333, 0.0, 0.3522], ["H", 0.1667, 0.1667, 0.3522], ["H", 0.3333, 0.5, 0.3522], ["H", 0.5, 0.8333, 0.3522], ["H", 0.5, 0.3333, 0.3522], ["H", 0.6667, 0.6667, 0.3522], ["H", 0.8333, 0.0, 0.3522], ["H", 0.6667, 0.1667, 0.3522], ["H", 0.8333, 0.5, 0.3522], ["H", 0.0, 0.8333, 0.3522], ["H", 0.0, 0.3333, 0.3522], ["Si", 0.0021, 0.4944, 0.9984], ["Si", 0.1599, 0.8278, 0.9953], ["Si", 0.0109, 0.0096, 0.0006], ["Si", 0.1794, 0.3385, 0.0016], ["Si", 0.3378, 0.6676, 0.0011], ["Si", 0.3381, 0.1684, 0.9999], ["Si", 0.5105, 0.5094, 0.0003], ["Si", 0.6831, 0.8398, 0.9999], ["Si", 0.5095, 0.9984, 0.9989], ["Si", 0.6698, 0.3334, 0.0003], ["Si", 0.8376, 0.6649, 0.0016], ["Si", 0.8435, 0.1719, 0.9989], ["C", 0.1667, 0.6668, 0.012], ["C", 0.3355, 0.996, 0.0105], ["C", 0.1755, 0.1702, 0.0158], ["C", 0.3415, 0.5046, 0.0158], ["C", 0.5082, 0.8338, 0.0135], ["C", 0.5046, 0.3361, 0.0134], ["C", 0.676, 0.6705, 0.0151], ["C", 0.8426, 0.0078, 0.0148], ["C", 0.6726, 0.1677, 0.0133], ["C", 0.8386, 0.4988, 0.014], ["C", 0.0033, 0.8356, 0.0129], ["C", 0.0079, 0.3356, 0.0138], ["Si", 0.166, 0.6667, 0.0558], ["Si", 0.333, 0.9983, 0.0554], ["Si", 0.168, 0.1673, 0.0574], ["Si", 0.3347, 0.5007, 0.0574], ["Si", 0.5017, 0.8335, 0.0564], ["Si", 0.5003, 0.3338, 0.0565], ["Si", 0.6681, 0.6674, 0.0572], ["Si", 0.8349, 0.0017, 0.0569], ["Si", 0.6677, 0.1665, 0.0564], ["Si", 0.8344, 0.4996, 0.0568], ["Si", 0.0009, 0.8339, 0.0563], ["Si", 0.0011, 0.3337, 0.0566], ["C", 0.1667, 0.5, 0.0708], ["C", 0.3333, 0.8333, 0.0708], ["C", 0.1667, 1.0, 0.0708], ["C", 0.3333, 0.3333, 0.0708], ["C", 0.5, 0.6667, 0.0708], ["C", 0.5, 0.1667, 0.0708], ["C", 0.6667, 0.5, 0.0708], ["C", 0.8333, 0.8333, 0.0708], ["C", 0.6667, 1.0, 0.0708], ["C", 0.8333, 0.3333, 0.0708], ["C", 0.0, 0.6667, 0.0708], ["C", 0.0, 0.1667, 0.0708], ["Si", 0.1667, 0.5, 0.1135], ["Si", 0.3333, 0.8333, 0.1135], ["Si", 0.1667, 1.0, 0.1135], ["Si", 0.3333, 0.3333, 0.1135], ["Si", 0.5, 0.6667, 0.1135], ["Si", 0.5, 0.1667, 0.1135], ["Si", 0.6667, 0.5, 0.1135], ["Si", 0.8333, 0.8333, 0.1135], ["Si", 0.6667, 1.0, 0.1135], ["Si", 0.8333, 0.3333, 0.1135], ["Si", 0.0, 0.6667, 0.1135], ["Si", 0.0, 0.1667, 0.1135], ["C", 0.1667, 0.6667, 0.1277], ["C", 0.3333, 0.0, 0.1277], ["C", 0.1667, 0.1667, 0.1277], ["C", 0.3333, 0.5, 0.1277], ["C", 0.5, 0.8333, 0.1277], ["C", 0.5, 0.3333, 0.1277], ["C", 0.6667, 0.6667, 0.1277], ["C", 0.8333, 0.0, 0.1277], ["C", 0.6667, 0.1667, 0.1277], ["C", 0.8333, 0.5, 0.1277], ["C", 0.0, 0.8333, 0.1277], ["C", 0.0, 0.3333, 0.1277], ["Si", 0.1667, 0.6667, 0.1702], ["Si", 0.3333, 0.0, 0.1702], ["Si", 0.1667, 0.1667, 0.1702], ["Si", 0.3333, 0.5, 0.1702], ["Si", 0.5, 0.8333, 0.1702], ["Si", 0.5, 0.3333, 0.1702], ["Si", 0.6667, 0.6667, 0.1702], ["Si", 0.8333, 0.0, 0.1702], ["Si", 0.6667, 0.1667, 0.1702], ["Si", 0.8333, 0.5, 0.1702], ["Si", 0.0, 0.8333, 0.1702], ["Si", 0.0, 0.3333, 0.1702], ["C", 1.0, 0.5, 0.1843], ["C", 0.1667, 0.8333, 0.1843], ["C", 0.0, 0.0, 0.1843], ["C", 0.1667, 0.3333, 0.1843], ["C", 0.3333, 0.6667, 0.1843], ["C", 0.3333, 0.1667, 0.1843], ["C", 0.5, 0.5, 0.1843], ["C", 0.6667, 0.8333, 0.1843], ["C", 0.5, 1.0, 0.1843], ["C", 0.6667, 0.3333, 0.1843], ["C", 0.8333, 0.6667, 0.1843], ["C", 0.8333, 0.1667, 0.1843], ["Si", 1.0, 0.5, 0.2269], ["Si", 0.1667, 0.8333, 0.2269], ["Si", 0.0, 0.0, 0.2269], ["Si", 0.1667, 0.3333, 0.2269], ["Si", 0.3333, 0.6667, 0.2269], ["Si", 0.3333, 0.1667, 0.2269], ["Si", 0.5, 0.5, 0.2269], ["Si", 0.6667, 0.8333, 0.2269], ["Si", 0.5, 1.0, 0.2269], ["Si", 0.6667, 0.3333, 0.2269], ["Si", 0.8333, 0.6667, 0.2269], ["Si", 0.8333, 0.1667, 0.2269], ["C", 0.1667, 0.6667, 0.2411], ["C", 0.3333, 0.0, 0.2411], ["C", 0.1667, 0.1667, 0.2411], ["C", 0.3333, 0.5, 0.2411], ["C", 0.5, 0.8333, 0.2411], ["C", 0.5, 0.3333, 0.2411], ["C", 0.6667, 0.6667, 0.2411], ["C", 0.8333, 0.0, 0.2411], ["C", 0.6667, 0.1667, 0.2411], ["C", 0.8333, 0.5, 0.2411], ["C", 0.0, 0.8333, 0.2411], ["C", 0.0, 0.3333, 0.2411], ["H", 0.1667, 0.6667, 0.2652], ["H", 0.3333, 0.0, 0.2652], ["H", 0.1667, 0.1667, 0.2652], ["H", 0.3333, 0.5, 0.2652], ["H", 0.5, 0.8333, 0.2652], ["H", 0.5, 0.3333, 0.2652], ["H", 0.6667, 0.6667, 0.2652], ["H", 0.8333, 0.0, 0.2652], ["H", 0.6667, 0.1667, 0.2652], ["H", 0.8333, 0.5, 0.2652], ["H", 0.0, 0.8333, 0.2652], ["H", 0.0, 0.3333, 0.2652], ["Si", 0.3573, 0.5184, 0.9513], ["Si", 0.0183, 0.6627, 0.7531], ["N", 0.2879, 0.464, 0.7638], ["N", 0.5759, 0.7202, 0.7057], ["O", 0.2147, 0.5637, 0.7047], ["N", 0.6752, 0.8792, 0.655], ["Al", 0.9985, 0.0493, 0.7276], ["N", 0.34, 0.9744, 0.7468], ["N", 0.8311, 0.5083, 0.8665], ["N", 0.7316, 0.8593, 0.9626], ["Si", 0.7526, 0.8541, 0.8241], ["N", 0.1086, 0.5552, 0.8524], ["N", 0.1377, 0.0239, 0.7082], ["N", 0.83, 0.6378, 0.6591], ["N", 0.4238, 0.7204, 0.8664], ["O", 0.9776, 0.4662, 0.9608], ["N", 0.3755, 0.6573, 0.658], ["Si", 0.1938, 0.8351, 0.9204], ["O", 0.6706, 0.3326, 0.9637], ["Si", 0.4423, 0.5505, 0.7889], ["N", 0.0573, 0.6671, 0.9069], ["N", 0.7952, 0.3148, 0.9117], ["N", 0.1465, 0.3631, 0.6588], ["Si", 0.6664, 0.4958, 0.6728], ["Si", 0.1915, 0.1885, 0.9482], ["N", 0.0685, 0.5323, 0.7596], ["N", 0.0526, 0.3184, 0.8072], ["Si", 0.0636, 0.3765, 0.8433], ["N", 0.8607, 0.666, 0.7598], ["Si", 0.9517, 0.6808, 0.9357], ["N", 0.5556, 0.5618, 0.7575], ["Si", 0.2282, 0.1155, 0.8847], ["N", 0.1083, 0.8026, 0.7783], ["N", 0.3586, 0.8629, 0.9132], ["Si", 0.4765, 0.1657, 0.6676], ["Si", 0.2946, 0.0878, 0.7285], ["N", 0.0174, 0.6427, 0.713], ["N", 0.301, 0.5886, 0.8081], ["O", 0.5072, 0.1512, 0.9215], ["O", 0.3215, 0.1678, 0.9628], ["Si", 0.8353, 0.0181, 0.6705], ["O", 0.9582, 0.9583, 0.7607], ["Si", 0.6461, 0.3074, 0.9281], ["N", 0.8523, 0.177, 0.6554], ["O", 0.5308, 0.9913, 0.9623], ["O", 0.069, 0.7875, 0.8511], ["Si", 0.257, 0.3343, 0.7392], ["N", 0.3158, 0.2196, 0.7542], ["Si", 0.0624, 0.5098, 0.721], ["Si", 0.2847, 0.6071, 0.8445], ["Si", 0.8591, 0.1955, 0.8116], ["N", 0.3653, 0.216, 0.861], ["N", 0.9864, 0.0022, 0.6563], ["Si", 0.9259, 0.3281, 0.9363], ["O", 0.8256, 0.6435, 0.9631], ["N", 0.0315, 0.0455, 0.962], ["Si", 0.718, 0.9147, 0.8933], ["N", 0.2039, 0.2224, 0.91], ["Si", 0.8692, 0.0191, 0.9482], ["O", 0.6307, 0.8921, 0.7584], ["Si", 0.7119, 0.5475, 0.8856], ["Si", 0.4796, 0.6234, 0.8883], ["Si", 0.2799, 0.4965, 0.6808], ["Si", 0.4406, 0.8805, 0.8787], ["Si", 0.3999, 0.3812, 0.8487], ["O", 0.053, 0.3612, 0.9116], ["N", 0.2377, 0.4084, 0.8603], ["Al", 0.6884, 0.6898, 0.9426], ["N", 0.521, 0.5443, 0.9622], ["Si", 0.5134, 0.0038, 0.9268], ["O", 0.7592, 0.8607, 0.8618], ["Si", 0.0158, 0.6322, 0.8687], ["Si", 0.488, 0.0296, 0.7226], ["Si", 0.1288, 0.9871, 0.6714], ["Si", 0.6473, 0.2339, 0.7729], ["Si", 0.3677, 0.2189, 0.792], ["O", 0.3292, 0.6464, 0.9644], ["N", 0.8099, 0.248, 0.7808], ["O", 0.4235, 0.8852, 0.7939], ["N", 0.6099, 0.9861, 0.8961], ["Si", 0.647, 0.8855, 0.7231], ["N", 0.5495, 0.5328, 0.868], ["O", 0.4887, 0.0336, 0.6517], ["N", 0.4302, 0.1311, 0.7028], ["N", 0.4105, 0.3862, 0.8102], ["Si", 0.0819, 0.9271, 0.8316], ["O", 0.3064, 0.1362, 0.6532], ["Al", 0.9669, 0.9043, 0.8944], ["N", 0.6385, 0.1466, 0.7398], ["O", 0.3978, 0.9547, 0.8529], ["Si", 0.5195, 0.791, 0.6773], ["N", 0.2434, 0.0324, 0.8094], ["O", 0.6819, 0.3941, 0.7642], ["O", 0.0822, 0.2349, 0.7349], ["O", 0.61, 0.745, 0.9094], ["N", 0.2135, 0.3503, 0.963], ["N", 0.8775, 0.0003, 0.9104], ["O", 0.6256, 0.4337, 0.9131], ["N", 0.5867, 0.7327, 0.8071], ["Si", 0.9744, 0.3431, 0.671], ["Si", 0.786, 0.3215, 0.8716], ["Si", 0.5207, 0.5539, 0.7194], ["N", 0.1141, 0.7963, 0.9562], ["Si", 0.1589, 0.472, 0.7842], ["N", 0.6511, 0.5063, 0.7103], ["N", 0.8855, 0.2641, 0.8508], ["N", 0.5237, 0.9161, 0.7028], ["N", 0.1608, 0.9609, 0.9051], ["N", 0.3487, 0.5233, 0.9135], ["Si", 0.5782, 0.8826, 0.7931], ["Al", 0.8321, 0.2123, 0.7376], ["Al", 0.4655, 0.1336, 0.8402], ["O", 0.5341, 0.5083, 0.6546], ["O", 0.6261, 0.2315, 0.8598], ["N", 0.9376, 0.3447, 0.7081], ["N", 0.8603, 0.1733, 0.959], ["N", 0.3536, 0.4242, 0.7058], ["N", 0.1291, 0.8306, 0.6587], ["N", 0.5062, 0.1805, 0.7982], ["Si", 0.9934, 0.6565, 0.6747], ["N", 0.8229, 0.014, 0.7103], ["N", 0.6278, 0.3252, 0.6571], ["Si", 0.2029, 0.3758, 0.8998], ["N", 0.9122, 0.8532, 0.8148], ["Si", 0.6962, 0.5337, 0.749], ["N", 0.8301, 0.7063, 0.9093], ["Si", 0.294, 0.9257, 0.7837], ["Si", 0.9529, 0.8264, 0.7784], ["N", 0.7394, 0.0056, 0.8133], ["N", 0.9922, 0.5053, 0.6567], ["O", 0.0747, 0.0283, 0.8602]]}, "structure_after_r2scan": {"lattice_angstrom": [[9.228, 5.328, 0.0], [-9.228, 5.328, 0.0], [0.0, 0.0, 44.382]], "sites_fractional": [["Si", 0.9956, 0.5015, 0.6177], ["Si", 0.1589, 0.8307, 0.619], ["Si", 0.9912, 0.9982, 0.617], ["Si", 0.1607, 0.3379, 0.6197], ["Si", 0.3371, 0.664, 0.6197], ["Si", 0.3217, 0.162, 0.6147], ["Si", 0.5027, 0.5011, 0.618], ["Si", 0.6654, 0.8399, 0.6173], ["Si", 0.4949, 0.0033, 0.6157], ["Si", 0.6596, 0.3305, 0.6178], ["Si", 0.83, 0.6639, 0.6195], ["Si", 0.8319, 0.1684, 0.6167], ["C", 0.1675, 0.6673, 0.6054], ["C", 0.3247, 0.9964, 0.6024], ["C", 0.1588, 0.1681, 0.604], ["C", 0.3326, 0.4975, 0.6045], ["C", 0.4954, 0.8342, 0.6039], ["C", 0.4933, 0.3302, 0.6031], ["C", 0.6664, 0.67, 0.6043], ["C", 0.8304, 0.0018, 0.6022], ["C", 0.6646, 0.1675, 0.603], ["C", 0.8275, 0.4983, 0.6035], ["C", 0.9947, 0.8315, 0.6038], ["C", 0.9972, 0.3362, 0.6031], ["Si", 0.1675, 0.6673, 0.5617], ["Si", 0.331, 0.9983, 0.5603], ["Si", 0.1652, 0.1676, 0.5609], ["Si", 0.333, 0.4991, 0.5614], ["Si", 0.4986, 0.833, 0.561], ["Si", 0.4988, 0.3329, 0.5606], ["Si", 0.6673, 0.6676, 0.5613], ["Si", 0.833, 0.0001, 0.5603], ["Si", 0.667, 0.1675, 0.5606], ["Si", 0.832, 0.4993, 0.561], ["Si", 0.9985, 0.8324, 0.5611], ["Si", 0.9997, 0.3341, 0.5608], ["C", 0.1667, 0.5, 0.5467], ["C", 0.3333, 0.8333, 0.5467], ["C", 0.1667, 1.0, 0.5467], ["C", 0.3333, 0.3333, 0.5467], ["C", 0.5, 0.6667, 0.5467], ["C", 0.5, 0.1667, 0.5467], ["C", 0.6667, 0.5, 0.5467], ["C", 0.8333, 0.8333, 0.5467], ["C", 0.6667, 1.0, 0.5467], ["C", 0.8333, 0.3333, 0.5467], ["C", 0.0, 0.6667, 0.5467], ["C", 0.0, 0.1667, 0.5467], ["Si", 0.1667, 0.5, 0.504], ["Si", 0.3333, 0.8333, 0.504], ["Si", 0.1667, 1.0, 0.504], ["Si", 0.3333, 0.3333, 0.504], ["Si", 0.5, 0.6667, 0.504], ["Si", 0.5, 0.1667, 0.504], ["Si", 0.6667, 0.5, 0.504], ["Si", 0.8333, 0.8333, 0.504], ["Si", 0.6667, 1.0, 0.504], ["Si", 0.8333, 0.3333, 0.504], ["Si", 0.0, 0.6667, 0.504], ["Si", 0.0, 0.1667, 0.504], ["C", 0.1667, 0.6667, 0.4898], ["C", 0.3333, 0.0, 0.4898], ["C", 0.1667, 0.1667, 0.4898], ["C", 0.3333, 0.5, 0.4898], ["C", 0.5, 0.8333, 0.4898], ["C", 0.5, 0.3333, 0.4898], ["C", 0.6667, 0.6667, 0.4898], ["C", 0.8333, 0.0, 0.4898], ["C", 0.6667, 0.1667, 0.4898], ["C", 0.8333, 0.5, 0.4898], ["C", 0.0, 0.8333, 0.4898], ["C", 0.0, 0.3333, 0.4898], ["Si", 0.1667, 0.6667, 0.4473], ["Si", 0.3333, 0.0, 0.4473], ["Si", 0.1667, 0.1667, 0.4473], ["Si", 0.3333, 0.5, 0.4473], ["Si", 0.5, 0.8333, 0.4473], ["Si", 0.5, 0.3333, 0.4473], ["Si", 0.6667, 0.6667, 0.4473], ["Si", 0.8333, 0.0, 0.4473], ["Si", 0.6667, 0.1667, 0.4473], ["Si", 0.8333, 0.5, 0.4473], ["Si", 0.0, 0.8333, 0.4473], ["Si", 0.0, 0.3333, 0.4473], ["C", 1.0, 0.5, 0.4332], ["C", 0.1667, 0.8333, 0.4332], ["C", 0.0, 0.0, 0.4332], ["C", 0.1667, 0.3333, 0.4332], ["C", 0.3333, 0.6667, 0.4332], ["C", 0.3333, 0.1667, 0.4332], ["C", 0.5, 0.5, 0.4332], ["C", 0.6667, 0.8333, 0.4332], ["C", 0.5, 1.0, 0.4332], ["C", 0.6667, 0.3333, 0.4332], ["C", 0.8333, 0.6667, 0.4332], ["C", 0.8333, 0.1667, 0.4332], ["Si", 1.0, 0.5, 0.3905], ["Si", 0.1667, 0.8333, 0.3905], ["Si", 0.0, 0.0, 0.3905], ["Si", 0.1667, 0.3333, 0.3905], ["Si", 0.3333, 0.6667, 0.3905], ["Si", 0.3333, 0.1667, 0.3905], ["Si", 0.5, 0.5, 0.3905], ["Si", 0.6667, 0.8333, 0.3905], ["Si", 0.5, 1.0, 0.3905], ["Si", 0.6667, 0.3333, 0.3905], ["Si", 0.8333, 0.6667, 0.3905], ["Si", 0.8333, 0.1667, 0.3905], ["C", 0.1667, 0.6667, 0.3763], ["C", 0.3333, 0.0, 0.3763], ["C", 0.1667, 0.1667, 0.3763], ["C", 0.3333, 0.5, 0.3763], ["C", 0.5, 0.8333, 0.3763], ["C", 0.5, 0.3333, 0.3763], ["C", 0.6667, 0.6667, 0.3763], ["C", 0.8333, 0.0, 0.3763], ["C", 0.6667, 0.1667, 0.3763], ["C", 0.8333, 0.5, 0.3763], ["C", 0.0, 0.8333, 0.3763], ["C", 0.0, 0.3333, 0.3763], ["H", 0.1667, 0.6667, 0.3522], ["H", 0.3333, 0.0, 0.3522], ["H", 0.1667, 0.1667, 0.3522], ["H", 0.3333, 0.5, 0.3522], ["H", 0.5, 0.8333, 0.3522], ["H", 0.5, 0.3333, 0.3522], ["H", 0.6667, 0.6667, 0.3522], ["H", 0.8333, 0.0, 0.3522], ["H", 0.6667, 0.1667, 0.3522], ["H", 0.8333, 0.5, 0.3522], ["H", 0.0, 0.8333, 0.3522], ["H", 0.0, 0.3333, 0.3522], ["Si", 0.9998, 0.4926, 0.9985], ["Si", 0.1579, 0.8256, 0.9953], ["Si", 0.0089, 0.0076, 0.0007], ["Si", 0.1777, 0.337, 0.0016], ["Si", 0.3357, 0.666, 0.0011], ["Si", 0.3361, 0.1667, 0.9999], ["Si", 0.509, 0.5083, 0.0002], ["Si", 0.6809, 0.8383, 0.9999], ["Si", 0.507, 0.9971, 0.9989], ["Si", 0.6673, 0.3317, 0.0003], ["Si", 0.8356, 0.6633, 0.0017], ["Si", 0.841, 0.17, 0.999], ["C", 0.1652, 0.665, 0.0121], ["C", 0.3342, 0.995, 0.0106], ["C", 0.1738, 0.1686, 0.0158], ["C", 0.3399, 0.5034, 0.0159], ["C", 0.5061, 0.8326, 0.0135], ["C", 0.5027, 0.3347, 0.0134], ["C", 0.6744, 0.6691, 0.0152], ["C", 0.8408, 0.0063, 0.0149], ["C", 0.6705, 0.1664, 0.0133], ["C", 0.8365, 0.4972, 0.0139], ["C", 0.0015, 0.8339, 0.013], ["C", 0.0061, 0.334, 0.0138], ["Si", 0.1657, 0.6663, 0.0558], ["Si", 0.3327, 0.9981, 0.0553], ["Si", 0.1678, 0.1671, 0.0573], ["Si", 0.3346, 0.5004, 0.0574], ["Si", 0.5014, 0.8332, 0.0563], ["Si", 0.5, 0.3336, 0.0564], ["Si", 0.6679, 0.6672, 0.0571], ["Si", 0.8346, 0.0016, 0.0569], ["Si", 0.6674, 0.1662, 0.0563], ["Si", 0.834, 0.4993, 0.0567], ["Si", 0.0005, 0.8336, 0.0562], ["Si", 0.0009, 0.3334, 0.0565], ["C", 0.1667, 0.5, 0.0708], ["C", 0.3333, 0.8333, 0.0708], ["C", 0.1667, 1.0, 0.0708], ["C", 0.3333, 0.3333, 0.0708], ["C", 0.5, 0.6667, 0.0708], ["C", 0.5, 0.1667, 0.0708], ["C", 0.6667, 0.5, 0.0708], ["C", 0.8333, 0.8333, 0.0708], ["C", 0.6667, 1.0, 0.0708], ["C", 0.8333, 0.3333, 0.0708], ["C", 0.0, 0.6667, 0.0708], ["C", 0.0, 0.1667, 0.0708], ["Si", 0.1667, 0.5, 0.1135], ["Si", 0.3333, 0.8333, 0.1135], ["Si", 0.1667, 1.0, 0.1135], ["Si", 0.3333, 0.3333, 0.1135], ["Si", 0.5, 0.6667, 0.1135], ["Si", 0.5, 0.1667, 0.1135], ["Si", 0.6667, 0.5, 0.1135], ["Si", 0.8333, 0.8333, 0.1135], ["Si", 0.6667, 1.0, 0.1135], ["Si", 0.8333, 0.3333, 0.1135], ["Si", 0.0, 0.6667, 0.1135], ["Si", 0.0, 0.1667, 0.1135], ["C", 0.1667, 0.6667, 0.1277], ["C", 0.3333, 0.0, 0.1277], ["C", 0.1667, 0.1667, 0.1277], ["C", 0.3333, 0.5, 0.1277], ["C", 0.5, 0.8333, 0.1277], ["C", 0.5, 0.3333, 0.1277], ["C", 0.6667, 0.6667, 0.1277], ["C", 0.8333, 0.0, 0.1277], ["C", 0.6667, 0.1667, 0.1277], ["C", 0.8333, 0.5, 0.1277], ["C", 0.0, 0.8333, 0.1277], ["C", 0.0, 0.3333, 0.1277], ["Si", 0.1667, 0.6667, 0.1702], ["Si", 0.3333, 0.0, 0.1702], ["Si", 0.1667, 0.1667, 0.1702], ["Si", 0.3333, 0.5, 0.1702], ["Si", 0.5, 0.8333, 0.1702], ["Si", 0.5, 0.3333, 0.1702], ["Si", 0.6667, 0.6667, 0.1702], ["Si", 0.8333, 0.0, 0.1702], ["Si", 0.6667, 0.1667, 0.1702], ["Si", 0.8333, 0.5, 0.1702], ["Si", 0.0, 0.8333, 0.1702], ["Si", 0.0, 0.3333, 0.1702], ["C", 1.0, 0.5, 0.1843], ["C", 0.1667, 0.8333, 0.1843], ["C", 0.0, 0.0, 0.1843], ["C", 0.1667, 0.3333, 0.1843], ["C", 0.3333, 0.6667, 0.1843], ["C", 0.3333, 0.1667, 0.1843], ["C", 0.5, 0.5, 0.1843], ["C", 0.6667, 0.8333, 0.1843], ["C", 0.5, 1.0, 0.1843], ["C", 0.6667, 0.3333, 0.1843], ["C", 0.8333, 0.6667, 0.1843], ["C", 0.8333, 0.1667, 0.1843], ["Si", 1.0, 0.5, 0.2269], ["Si", 0.1667, 0.8333, 0.2269], ["Si", 0.0, 0.0, 0.2269], ["Si", 0.1667, 0.3333, 0.2269], ["Si", 0.3333, 0.6667, 0.2269], ["Si", 0.3333, 0.1667, 0.2269], ["Si", 0.5, 0.5, 0.2269], ["Si", 0.6667, 0.8333, 0.2269], ["Si", 0.5, 1.0, 0.2269], ["Si", 0.6667, 0.3333, 0.2269], ["Si", 0.8333, 0.6667, 0.2269], ["Si", 0.8333, 0.1667, 0.2269], ["C", 0.1667, 0.6667, 0.2411], ["C", 0.3333, 0.0, 0.2411], ["C", 0.1667, 0.1667, 0.2411], ["C", 0.3333, 0.5, 0.2411], ["C", 0.5, 0.8333, 0.2411], ["C", 0.5, 0.3333, 0.2411], ["C", 0.6667, 0.6667, 0.2411], ["C", 0.8333, 0.0, 0.2411], ["C", 0.6667, 0.1667, 0.2411], ["C", 0.8333, 0.5, 0.2411], ["C", 0.0, 0.8333, 0.2411], ["C", 0.0, 0.3333, 0.2411], ["H", 0.1667, 0.6667, 0.2652], ["H", 0.3333, 0.0, 0.2652], ["H", 0.1667, 0.1667, 0.2652], ["H", 0.3333, 0.5, 0.2652], ["H", 0.5, 0.8333, 0.2652], ["H", 0.5, 0.3333, 0.2652], ["H", 0.6667, 0.6667, 0.2652], ["H", 0.8333, 0.0, 0.2652], ["H", 0.6667, 0.1667, 0.2652], ["H", 0.8333, 0.5, 0.2652], ["H", 0.0, 0.8333, 0.2652], ["H", 0.0, 0.3333, 0.2652], ["Si", 0.3547, 0.5163, 0.9512], ["Si", 0.0169, 0.6578, 0.7534], ["N", 0.285, 0.4575, 0.764], ["N", 0.5733, 0.7167, 0.706], ["O", 0.2128, 0.5585, 0.7049], ["N", 0.6736, 0.877, 0.6551], ["Al", 0.9956, 0.0442, 0.7282], ["N", 0.3368, 0.9686, 0.7468], ["N", 0.8265, 0.5032, 0.8666], ["N", 0.7305, 0.857, 0.9628], ["Si", 0.7501, 0.8489, 0.8241], ["N", 0.1046, 0.5499, 0.8525], ["N", 0.1333, 0.018, 0.7083], ["N", 0.8291, 0.6342, 0.6591], ["N", 0.4196, 0.7153, 0.8665], ["O", 0.9726, 0.4623, 0.9609], ["N", 0.3749, 0.6541, 0.658], ["Si", 0.1891, 0.8311, 0.9205], ["O", 0.6658, 0.3289, 0.9637], ["Si", 0.4387, 0.5437, 0.7891], ["N", 0.0521, 0.6642, 0.9068], ["N", 0.7904, 0.3103, 0.9118], ["N", 0.1466, 0.3621, 0.6585], ["Si", 0.6651, 0.4924, 0.6729], ["Si", 0.1883, 0.186, 0.9482], ["N", 0.0664, 0.5269, 0.7597], ["N", 0.0489, 0.3134, 0.8075], ["Si", 0.0591, 0.3711, 0.8435], ["N", 0.8589, 0.6595, 0.7602], ["Si", 0.947, 0.6755, 0.9357], ["N", 0.5526, 0.5557, 0.7576], ["Si", 0.2226, 0.1104, 0.8848], ["N", 0.1071, 0.7981, 0.7784], ["N", 0.3538, 0.8587, 0.9132], ["Si", 0.474, 0.1621, 0.6677], ["Si", 0.2904, 0.0813, 0.7286], ["N", 0.0158, 0.6381, 0.7131], ["N", 0.2986, 0.5823, 0.8082], ["O", 0.5022, 0.1463, 0.9217], ["O", 0.3176, 0.1643, 0.9629], ["Si", 0.8334, 0.015, 0.6709], ["O", 0.9548, 0.9515, 0.7609], ["Si", 0.6413, 0.3024, 0.9281], ["N", 0.8528, 0.1742, 0.6555], ["O", 0.5275, 0.9881, 0.9623], ["O", 0.0654, 0.7826, 0.8512], ["Si", 0.2554, 0.3294, 0.7391], ["N", 0.312, 0.2134, 0.7543], ["Si", 0.0604, 0.5049, 0.7212], ["Si", 0.281, 0.6023, 0.8444], ["Si", 0.8561, 0.1906, 0.8116], ["N", 0.3605, 0.2099, 0.8613], ["N", 0.9835, 0.998, 0.6565], ["Si", 0.9212, 0.3245, 0.9363], ["O", 0.8226, 0.6419, 0.9633], ["N", 0.0287, 0.0448, 0.9623], ["Si", 0.714, 0.9106, 0.8931], ["N", 0.1986, 0.2181, 0.91], ["Si", 0.8661, 0.0164, 0.9481], ["O", 0.6256, 0.8842, 0.7585], ["Si", 0.7069, 0.542, 0.8857], ["Si", 0.4759, 0.6188, 0.8883], ["Si", 0.2797, 0.4932, 0.6809], ["Si", 0.4359, 0.8753, 0.8788], ["Si", 0.3959, 0.3749, 0.8489], ["O", 0.0493, 0.3582, 0.9119], ["N", 0.2343, 0.404, 0.8605], ["Al", 0.6852, 0.6878, 0.9426], ["N", 0.5189, 0.5446, 0.9623], ["Si", 0.5089, 0.999, 0.9267], ["O", 0.7566, 0.8553, 0.8619], ["Si", 0.0113, 0.6269, 0.8686], ["Si", 0.4849, 0.0254, 0.7227], ["Si", 0.1252, 0.982, 0.6718], ["Si", 0.6443, 0.2282, 0.7729], ["Si", 0.3637, 0.2127, 0.7921], ["O", 0.326, 0.6434, 0.9645], ["N", 0.8066, 0.2421, 0.7807], ["O", 0.4208, 0.879, 0.7941], ["N", 0.6052, 0.9809, 0.8962], ["Si", 0.6436, 0.8819, 0.7234], ["N", 0.545, 0.5277, 0.8681], ["O", 0.487, 0.031, 0.6517], ["N", 0.425, 0.1245, 0.7027], ["N", 0.4078, 0.3802, 0.8104], ["Si", 0.0787, 0.9224, 0.8318], ["O", 0.3043, 0.1326, 0.6532], ["Al", 0.9609, 0.8981, 0.8942], ["N", 0.6355, 0.1413, 0.7397], ["O", 0.3922, 0.9488, 0.8531], ["Si", 0.518, 0.788, 0.6774], ["N", 0.2397, 0.0269, 0.8097], ["O", 0.6775, 0.3879, 0.7643], ["O", 0.0808, 0.23, 0.7346], ["O", 0.6059, 0.7412, 0.9094], ["N", 0.2133, 0.3484, 0.9632], ["N", 0.8729, 0.995, 0.9104], ["O", 0.6202, 0.4277, 0.9131], ["N", 0.5839, 0.7272, 0.8074], ["Si", 0.9746, 0.3404, 0.6711], ["Si", 0.7806, 0.3163, 0.8715], ["Si", 0.5196, 0.5503, 0.7196], ["N", 0.1101, 0.7907, 0.9564], ["Si", 0.1562, 0.4657, 0.7844], ["N", 0.6505, 0.5035, 0.7104], ["N", 0.8807, 0.2591, 0.8509], ["N", 0.5216, 0.9126, 0.7028], ["N", 0.1555, 0.9566, 0.9053], ["N", 0.3449, 0.5191, 0.9135], ["Si", 0.5754, 0.8764, 0.7934], ["Al", 0.8289, 0.2068, 0.7375], ["Al", 0.46, 0.1271, 0.8402], ["O", 0.5344, 0.5069, 0.6546], ["O", 0.621, 0.2271, 0.8595], ["N", 0.9364, 0.3401, 0.708], ["N", 0.8575, 0.1706, 0.9591], ["N", 0.3525, 0.4203, 0.7059], ["N", 0.1275, 0.8273, 0.6587], ["N", 0.5006, 0.1713, 0.7979], ["Si", 0.9919, 0.6526, 0.6748], ["N", 0.8202, 0.0112, 0.7107], ["N", 0.6256, 0.3219, 0.6573], ["Si", 0.1985, 0.3718, 0.8999], ["N", 0.9092, 0.8474, 0.815], ["Si", 0.6935, 0.5284, 0.7491], ["N", 0.8242, 0.6992, 0.9097], ["Si", 0.2931, 0.9225, 0.7838], ["Si", 0.9507, 0.8203, 0.7787], ["N", 0.7375, 0.0002, 0.8133], ["N", 0.991, 0.5022, 0.6567], ["O", 0.0696, 0.0233, 0.8603]]}, "definitions": "The barrier for holes is the channel's valence edge less the insulator's, and that for electrons is the insulator's conduction edge less the channel's. By our own rule, the glass's valence edge passes over one filled level for every 20 anions, which in oxides usually puts it 0.2 to 0.7 eV under the highest, and with nitrogen can put it further. Its conduction edge passes over up to as many empty levels that are spread over fewer than ten atoms.", "run_times": ["r²SCAN and HSE06 on the channel's crystal (8 atoms): 8 s on 16 vCPUs (Intel Xeon).", "melt, quench and vibrations of the glass with PET-MAD, 6 runs (127 atoms): 2,326 to 2,972 s each on 4 vCPUs (AMD EPYC).", "r²SCAN relaxation of the glass in the DFT code, 6 runs (127 atoms): 97 to 188 s each on 16 vCPUs (AMD EPYC, Intel Xeon).", "levels of the glass in the DFT code, once with HSE06 and twice with dielectric-dependent PBE0, 6 runs (127 atoms): 137 to 743 s each on 16 vCPUs (AMD EPYC, Intel Xeon).", "melt and quench of the insulator on the channel with PET-MAD, 10 runs (299 atoms): 619 to 1,753 s each on 16 vCPUs (AMD EPYC, Intel Xeon).", "r²SCAN relaxation of the stack in the DFT code, 10 runs (395 atoms): 147 to 484 s each on 16 vCPUs (Intel Xeon)."]}